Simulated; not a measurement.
{"formula": "In2NbCl6", "space_group": "P2_1/c", "property": "Bader charges", "method": {"name": "r²SCAN+rVV10, with Bader's analysis of the density", "program": "our DFT code", "known_error": "In our tests on over 100 crystals, our DFT code's and VASP's mean charges of an element differed by 0.01 e in the median, and by about 0.3 e at most, in perchlorates, where our DFT code's match a calculation with all the electrons."}, "notes": ["Sites are numbered by element in the order of the structure's list, and are given only where an element's atoms differ by 0.05 e or more.", "A Bader charge is not an oxidation state: in a salt it's usually smaller, and in an alloy it also counts how the atoms share the space.", "Our own script averages the atoms' charges, and gives any maximum of the density on a bond between two like atoms of a non-metal or metalloid to those atoms.", "The remaining notes are on the crystal's structure and ground state.", "Without a U, the gap in r²SCAN+rVV10 of a compound with moments on an open d shell can be several times too narrow.", "r²SCAN+rVV10 can choose the wrong magnetic order, or give one to a crystal that really has none."], "caution": "The crystal's structure or ground state is in some doubt; see the notes after the results.", "values": {"mean_charges_e": {"In": 0.85, "Nb": 2.18, "Cl": -0.64}, "charges_of_unlike_sites_e": {"Cl1": -0.67, "Cl2": -0.62, "Cl3": -0.65}, "mean_basin_volumes_Å3": {"In": 28.6, "Nb": 11.9, "Cl": 28.3}}, "structure": {"cell": {"a": 6.82, "b": 6.76, "c": 12.312, "beta": 122.67}, "sites": [["In", "4e", 0.2649, 0.0306, 0.7637], ["Nb", "2a", 0, 0, 0], ["Cl", "4e", 0.2079, -0.0023, 0.2358], ["Cl", "4e", 0.2075, 0.712, 0.0083], ["Cl", "4e", 0.3047, 0.2028, 0.0104]], "relaxed_in": "r²SCAN+rVV10", "starting_structure": "a calculated one from the Alexandria database"}, "ground_state": {"method": "r²SCAN+rVV10", "program": "our DFT code", "energy_above_hull_meV_per_atom": 47, "magnetic_order": "antiferromagnetic", "kind_of_order_is_decided_in_this_method": false}, "notes_on_the_results": {"notes": ["The remaining notes are on the crystal's structure and ground state.", "The crystal's relaxation moved far from the starting structure.", "The magnetic order is undecided, since the lowest states are too close to rank with confidence.", "The gap depends on the order: in r²SCAN+rVV10 and on the same k-points, another state, with a net moment of 1.0 μB per formula unit, has a gap that is 0.23 eV narrower."]}, "run_times": {"this_property": ["Our DFT code, r²SCAN+rVV10 single point with Bader charges (36 atoms, 48 k-points, spin-polarised): 2.0 min on 16 vCPUs (Intel Xeon)."]}}